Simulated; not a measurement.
{"formula": "Cu2FeInS4", "space_group": "I-42m", "property": "relaxed structure and formation energy", "method": {"name": "r²SCAN", "program": "dft", "known_error": "On compounds other than oxides and halides in our tests, it missed measured formation enthalpies by 0.06 eV per atom and volumes by 1.6% on average. Its competing phases and elements may have used one too. Put on one zero, their energies agreed within 0.13 meV per atom in nine of ten, but about one magnetic run in fifty ended in another state."}, "notes": ["A learned potential took the relaxation's first steps, and DFT finished it. No distortion of lower symmetry was looked for, except any that an order of spins or orbitals brings, so the crystal may be unstable against one.", "The hull is built from a list of measured and predicted phases of these elements, in the same method. Most of those were relaxed by a learned potential and then loosely by DFT, which in a few left the potential's cell as it was.", "In our tests the cohesive energies of 22 transition metals missed by 0.4 eV per atom on average, and a compound carries its elements' errors in proportion.", "Our list of phases has no other structure of this formula, so none was compared.", "Its gap is called direct or indirect in the zone of the magnetic cell, which is twice as large as the crystal's primitive cell and folds its bands.", "r²SCAN can choose the wrong magnetic order, or give one to a crystal that really has none."], "caution": "Some of these results are doubtful; see the notes after them.", "values": {"formation_energy_eV_per_atom": -0.568, "energy_above_hull_meV_per_atom": 21, "cohesive_energy_eV_per_atom": 3.9, "band_gap_eV": 0.37, "gap_is_direct": false, "least_direct_gap_eV": 0.4, "density_g_per_cm3": 4.5, "volume_Å3_per_atom": 19.66, "magnetic_order": "antiferromagnetic", "kind_of_order_is_decided_in_this_method": true, "net_moment_μB_per_formula_unit": 0.0, "dimensions_of_bonding": 3, "is_polar": false, "nearest_neighbours_Å": {"Fe–S": 2.29, "Cu–S": 2.3, "In–S": 2.48}, "neighbours": {"Cu": "4 S at 2.30 Å [CuS₄ tetrahedron]", "Fe": "4 S at 2.29 Å [FeS₄ tetrahedron, angles 103 to 113°]", "In": "4 S at 2.48 Å [InS₄ tetrahedron]", "S": "1 Fe at 2.29 Å, 2 Cu at 2.30 Å and 1 In at 2.48 Å"}, "shortest_distances_of_other_pairs_Å": {"Cu–Fe": 3.81, "Cu–In": 3.81, "Cu–Cu": 3.83, "Fe–In": 3.83}, "lowest_mixture_of_other_formulas": [{"formula": "CuFeS2", "space_group": "I-42d", "share_of_atoms": 0.5, "formation_energy_eV_per_atom": -0.539, "structure_is_from": "the Materials Project"}, {"formula": "CuInS2", "space_group": "I-42d", "share_of_atoms": 0.5, "formation_energy_eV_per_atom": -0.64, "structure_is_from": "the Materials Project"}], "energy_above_that_mixture_meV_per_atom": 21}, "structure": {"cell": {"a": 5.418, "c": 10.717}, "sites": [["Cu", "4d", 0, 0.5, 0.25], ["Fe", "2a", 0, 0, 0], ["In", "2b", 0, 0, 0.5], ["S", "8i", 0.234, 0.234, 0.1324]], "relaxed_in": "r²SCAN", "before_relaxation": {"source": "a calculated one from the Alexandria database", "space_group": "I-42m", "cell": {"a": 5.461, "c": 10.715}, "sites": [["Cu", "4d", 0, 0.5, 0.25], ["Fe", "2a", 0, 0, 0], ["In", "2b", 0, 0, 0.5], ["S", "8i", 0.2315, 0.2315, 0.1323]]}}, "notes_on_the_results": {"notes": ["Through its 4 S, Cu shares corners with 4 Cu (Cu–S–Cu 113°), 4 Fe and 4 In. Through its 4 S, Fe shares corners with 8 Cu and 4 In. Through its 4 S, In shares corners with 8 Cu and 4 Fe.", "The formation energy is relative to fcc Cu, ferromagnetic bcc Fe, tetragonal In and orthorhombic S₈.", "A non-collinear magnetic order, of which none was calculated, is likely to be lower.", "Without a U, the gap in r²SCAN of a compound with moments on an open d shell can be several times too narrow."]}, "run_times": {"relaxation_and_ground_state": ["The learned potential PET-OMat, first guess at the structure, which DFT may not use (8 atoms): 9 s on 4 vCPUs (AMD EPYC).", "r²SCAN single point, 6 runs: from 12 s (8 atoms, 75 k-points, spin-polarised) to 46 s (8 atoms, 600 k-points, spin-polarised) on 4 vCPUs (AMD EPYC), summing to 2.9 min.", "r²SCAN single point, 5 runs (16 atoms, spin-polarised): from 20 s (144 k-points, light settings) to 39 s (300 k-points) on 16 vCPUs (AMD EPYC), summing to 2.3 min.", "r²SCAN relaxation, 3 runs (spin-polarised): from 14 s (8 atoms, 245 k-points, 5 steps) to 90 s (16 atoms, 300 k-points, 6 steps) on 16 vCPUs (AMD EPYC), summing to 2.6 min.", "r²SCAN single point with band energies, 2 runs (16 atoms, 300 k-points, spin-polarised): 42 s (bands at 33 k-points) and 78 s (bands at 142 k-points) on 16 vCPUs (AMD EPYC).", "Together these used 2.1 vCPU-hours."]}}